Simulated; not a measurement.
{"formula": "CrSb2", "space_group": "Pnnm", "property": "the elastic constants, and the bulk, shear and Young's moduli, in HSE06+D3", "method": {"name": "small strains in HSE06, starting from the crystal as relaxed in HSE06+D3", "program": "dft", "run_in": "HSE06+D3", "in_general": "The crystal is relaxed in HSE06, with D3 dispersion if its ground state is in HSE06+D3 or has layers, chains or molecules, and strained slightly along each independent direction, in its magnetic order. Each cell's atoms are relaxed on a coarse k-mesh, and r²SCAN's change of stress on a fine one corrects for that, except in magnetic, correlated or nearly gapless insulators. The moduli are Hill's means at 0 K. The DFT code relaxes the crystal and each strained cell's atoms, and gives the stresses. Our own scripts combine them and fit the constants."}, "caution": "Some of these results are doubtful; see the notes after them.", "structure": {"cell": {"a": 6.042, "b": 6.848, "c": 3.211}, "sites": [["Cr", "2a", 0, 0, 0], ["Sb", "4g", 0.1719, 0.3635, 0]], "relaxed_in": "HSE06+D3", "starting_structure": "a measured one from the Crystallography Open Database"}, "values": {"bulk_modulus_in_HSE06+D3_in_GPa": null, "shear_modulus_in_HSE06+D3_in_GPa": null, "Young's_modulus_in_HSE06+D3_in_GPa": null}, "notes_on_the_results": {"notes": ["There are no reliable elastic constants in HSE06+D3. A strained cell lies 2.8 meV per atom higher than it would if its stress were linear in the strain, so the stresses give no reliable elastic constants. That can happen where a strain lets an open shell's orbitals or spins settle into another state, or where the crystal is near an instability.", "A linear fit to the stresses all the same gives, in GPa, C₁₁ = 331, C₁₂ = 227, C₁₃ = 361, C₂₂ = 329, C₂₃ = 306, C₃₃ = 606, C₄₄ = 28.9, C₅₅ = 42.0, C₆₆ = 70.1 (atoms relaxed under strains of about 2%, x along a and y in the plane of a and b, averaged over magnetic domains). Hill's mean of those gives a bulk modulus of 302 GPa and a shear modulus of 48.8 GPa. These numbers may be far off, and don't count as results."], "on_the_method": {"caveats": ["D3's coefficients change steeply with this crystal's size, which may have given it a false cell, energy, modulus or magnetic order."]}}, "run_times": {"this_calculation": ["r²SCAN+rVV10 relaxation in a fixed cell for the elastic constants, 9 runs (12 atoms, 504 k-points, spin-polarised): from 2.2 min to 9.0 min (both of those: 5 steps) on 16 vCPUs, summing to 49 min.", "HSE06+D3 relaxation in a fixed cell for the elastic constants, 9 runs (12 atoms, 20 k-points, spin-polarised): from 4.1 min (4 steps) to 29 min (17 steps) on 16 vCPUs, summing to 2.1 h.", "r²SCAN+rVV10 single point for the elastic constants, 17 runs (12 atoms, spin-polarised): from 34 s to 60 s (both of those: 24 k-points) on 4 vCPUs (Intel Xeon), summing to 15 min.", "r²SCAN+rVV10 single point for the elastic constants, 9 runs (12 atoms, 504 k-points, spin-polarised): 24 s to 1.9 min each on 16 vCPUs, summing to 9.0 min.", "HSE06+D3 single point for the elastic constants, 8 runs (12 atoms, 24 k-points, spin-polarised): 95 s to 4.6 min each on 16 vCPUs, summing to 24 min.", "Together these used 57 vCPU-hours."]}}